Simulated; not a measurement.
{"formula": "CoScF5", "space_group": "C2/c", "property": "electric field gradients and quadrupole couplings", "method": {"name": "r²SCAN+U (U = 2.3 eV on Co)", "program": "dft", "known_error": "In our tests on 74 crystals, none a known magnet or with a U, 83 quadrupole couplings lay typically 10% from the measured ones, but small ones can be far off, and in four salts with nearly degenerate d orbitals Fe's Mössbauer splittings were mostly 1.6 to 3 times too large."}, "notes": ["The gradients are for atoms at rest. Vzz is the tensor's principal value of largest size. A coupling is the size of eQVzz/h, for the isotope's tabulated quadrupole moment Q (Stone, IAEA, INDC(NDS)-0833, 2021). A site's number counts its element's sites in the structure's order.", "The gradients are those of the magnetic state, whose order, uneven filling of the orbitals or slight distortion can give a site a gradient or an asymmetry that the structure's symmetry forbids. Where it makes a site's atoms differ, the largest is given. An NQR line leaves out the hyperfine field of that order, which would split it.", "The remaining notes are on the crystal's structure and ground state.", "In our tests on five chlorides and bromides, the gap in r²SCAN with a U was up to 1.5 eV too narrow. We have tested no fluoride, whose gap may be several eV too narrow.", "r²SCAN+U can choose the wrong magnetic order, or give one to a crystal that really has none."], "caution": "Some of these results are doubtful; see the notes after them.", "values": {"sites": {"Co": {"Vzz_1e21_V_per_m2": 7.28, "asymmetry": 0.83, "isotope": "59Co", "quadrupole_coupling_size_MHz": 73.9, "highest_NQR_line_MHz": 14.7}, "Sc": {"Vzz_1e21_V_per_m2": 4.12, "asymmetry": 0.32, "Vzz_axis": "along c", "isotope": "45Sc", "quadrupole_coupling_size_MHz": 21.9, "highest_NQR_line_MHz": 4.64}, "F1": {"Vzz_1e21_V_per_m2": -5.75, "asymmetry": 0.08}, "F2": {"Vzz_1e21_V_per_m2": 6.15, "asymmetry": 0.78}, "F3": {"Vzz_1e21_V_per_m2": 8.34, "asymmetry": 0.18}}}, "structure": {"cell": {"a": 8.688, "b": 6.324, "c": 7.676, "beta": 116.09}, "sites": [["Co", "4e", 0, 0.4715, 0.25], ["Sc", "4a", 0, 0, 0], ["F", "4e", 0, 0.1194, 0.25], ["F", "8f", 0.0312, 0.3037, 0.9512], ["F", "8f", 0.2492, 0.4512, 0.361]], "relaxed_in": "r²SCAN+U (U = 2.3 eV on Co)", "starting_structure": "a calculated one from the Alexandria database"}, "ground_state": {"method": "r²SCAN+U", "program": "dft", "energy_above_hull_meV_per_atom": 82, "magnetic_order": "antiferromagnetic"}, "notes_on_the_results": {"notes": ["Where the asymmetry is near 1, Vzz's sign and axis say little.", "The remaining notes are on the crystal's structure and ground state.", "The electrons with a U may settle in several states, and this is the lowest that a search found in this cell."]}, "run_times": {"this_property": ["r²SCAN+U single point with electric field gradients (14 atoms, 245 k-points, spin-polarised): 32 s on 16 vCPUs (AMD EPYC)."]}}